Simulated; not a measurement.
{"fragment": "CH3CHI", "formula": "C2H4I", "face": "Pt(111)", "about": "Part of a network of reactions for the thermal atomic layer deposition of Pt on itself. The slab was cut from the crystal at rev-vdW-DF2's lattice (a = 3.954 Å), and is 6.8 Å thick, with its lowest 50% of atoms held. In rev-vdW-DF2's tests of this slab with Cl, CO and an adatom, a finer k-mesh than the energies' moved an energy of adsorption by up to 0.02 eV (1.5%), a wider cell (where the site was the same) by 0.03 eV (1.7%), and more held layers by 0.04 eV (2.7%), where the percentages are of those energies' mean size.", "method": "Plane-wave PAW DFT. rev-vdW-DF2 made the structures and vibrations, from starts that learned potentials proposed, and r²SCAN+rVV10, optB88-vdW and RPBE are single points on those structures. optB88-vdW is close kin to rev-vdW-DF2, so their agreement shows little, and RPBE has no dispersion, so it binds large fragments too weakly. A star marks what is adsorbed. Each fragment is alone in its cell on a clean face, where a film that grows is crowded and rough. Energies are electronic, with no zero-point energy unless they say so. The slab is Pt76, with its lowest 38 atoms held, in a cell of 1.29 nm² by 25 Å, with a dipole correction. Its k-mesh is 2×2 shifted for structures and 3×3 shifted for energies, which are extrapolated from a Gaussian smearing of 0.2 eV. Each energy had a search for lower electronic states. rev-vdW-DF2's also tested for a magnet, and the other methods have spin only where it found one. Free molecules and solids were relaxed in rev-vdW-DF2 too, in cells and meshes of their own, and each method has one cutoff for them and the slab. Atoms count as bonded within 1.22 times the sum of their covalent radii plus 0.1 Å, and hollows of different stacking aren't told apart. Wavenumbers are with the slab held still, so by the reduced mass the stretch of a bond to one of its atoms is too low, by up to about half where that atom is much the lighter.", "search": "The learned potential PET-MAD relaxed 112 starts, which were made by docking it at random sites. It then tried 64 changes to the lowest. Another learned potential relaxed 144 more starts. DFT relaxed 2 of the proposed structures.", "known_errors": ["Against 9 binding energies of H, O and small molecules on Ru, Rh and Ir, derived from measurements, the mean absolute error was 0.33 eV (29% of the mean size) in rev-vdW-DF2, 0.49 (43%) in r²SCAN+rVV10, 0.33 (29%) in optB88-vdW and 0.29 (25%) in RPBE. In rev-vdW-DF2, all of them were too strong. RPBE's error is mostly that of NH₃ and two alkanes, which it binds too weakly or not at all. In rev-vdW-DF2, 7 differences between them of over 0.2 eV (0.61 on average) were 25% off, and 100% had the right sign. So rev-vdW-DF2 missed our pass mark (0.2 eV and 25%, with differences under 50% off and 85% right in sign). Trends between faces are barely tested. No measured case had a halogen, a precursor or a large ligand, or was on Mo or a compound.", "A random 75 early fragments were searched again, about three times as hard and from another seed. In rev-vdW-DF2 that found a state over 0.1 eV lower (3% of a mean formation energy) in 6 of them, by at most 0.8 eV. The larger ones among them had had about 50 to 65 starts on PET-MAD, where later ones have 112."], "first_starts_that_became_something_else_on_PET-MAD": {"CH3CH* + I*": 57, "CH2CHI* + H*": 4}, "formation_energy_eV": {"reaction": "2 CH4(g) + HI(g) → CH3CHI* + 2.5 H2(g)", "rev-vdW-DF2": 0.21, "r²SCAN+rVV10": 0.08, "optB88-vdW": 0.24, "RPBE": 1.67, "range": "1.59 eV, 289% of their mean size (0.16 eV without RPBE)", "signs": "agree"}, "in_rev-vdW-DF2": {"bonded": "C to 1 Pt; I to 2 Pt", "bonds_to_the_slab_Å": {"C5–Pt(s)": [2.0], "I7–Pt(s)": [2.71, 2.71]}, "own_bonds_Å": {"C1–H2": 1.1, "C1–H3": 1.1, "C1–H4": 1.11, "C1–C5": 1.5, "C5–H6": 1.1, "C5–I7": 2.36}, "bader_charge_e": 0.3, "bader_charges_e": {"C1": 0.02, "H2": 0.01, "H3": 0.03, "H4": 0.05, "C5": -0.14, "H6": 0.06, "I7": 0.26}, "work_function_eV": {"clean": 5.95, "with_it": 5.01}, "d_band_centre_of_the_bonded_atoms_when_clean_eV": -2.18, "largest_move_of_a_slab_atom_Å": 0.18, "wavenumbers_cm-1": "53 58 78 108 172 262 267 330 509 891 941 975 1049 1207 1338 1395 1409 2899 2960 2978 2996", "poses_and_their_eV_above_it_on_the_structures_mesh": [["C to 1 Pt; I to 2 Pt", 0.0], ["C to 1 Pt; I to 1 Pt", 0.03]], "structure_Å": "C1 0.00 0.00 3.01; H2 0.03 -0.29 4.07; H3 1.00 0.33 2.68; H4 -0.68 0.87 2.91; C5 -0.55 -1.10 2.15; H6 -1.45 -1.58 2.55; I7 0.89 -2.96 2.32; Pt(s) -0.60 -0.94 0.16; Pt(s) -0.26 -3.85 0.04; Pt(s) 2.08 -2.11 0.04"}, "run_times": ["a search for a fragment's poses with the learned potential PET-MAD (83 atoms): 371 s on 16 vCPUs (AMD EPYC).", "relaxations with a learned potential, and not DFT (83 atoms): 11 s on one shared H100.", "rev-vdW-DF2 relaxation of a slab, 3 runs (76 to 83 atoms): 85 to 204 s each on 16 vCPUs (AMD EPYC, Intel Xeon).", "rev-vdW-DF2 single point on a slab, with a search for lower electronic states, 4 runs (76 to 83 atoms): 26 to 669 s each on 16 vCPUs (AMD EPYC).", "r²SCAN+rVV10 single point on a slab, with a search for lower electronic states, 2 runs (76 to 83 atoms): 201 to 248 s each on 16 vCPUs (AMD EPYC).", "optB88-vdW single point on a slab, with a search for lower electronic states, 2 runs (76 to 83 atoms): 83 to 106 s each on 16 vCPUs (AMD EPYC).", "RPBE single point on a slab, with a search for lower electronic states, 2 runs (76 to 83 atoms): 88 to 92 s each on 16 vCPUs (AMD EPYC, Intel Xeon).", "rev-vdW-DF2 force constants of an adsorbate by finite differences in the DFT code, 2 runs (83 atoms): 527 to 673 s each on 16 vCPUs (AMD EPYC)."]}